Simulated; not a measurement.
{"material": "Ni₃Sb on ZnO(000-1)", "family": "contacts to zinc oxide and gallium oxide", "design": {"semiconductor": "ZnO", "face": "(000-1)", "contact": "Ni3Sb"}, "name": "Ni₃Sb on ZnO(000-1)", "semiconductor": "ZnO", "semiconductor_face": "(000-1)", "contact": "Ni3Sb", "contact_structure": "relaxed from COD 1537947", "contact_space_group": "Pmmn", "spin": "none, so any magnetic order is left out", "terminating_element": null, "segregated_element": null, "method": "Periodic cells of alternating semiconductor and contact, each with two interfaces and its own orientation of the contact, which takes the strain. The learned potential PET-MAD chose each cell's endings and arrangement. Our DFT code then relaxed all but the semiconductor's middle in r²SCAN (PAW, 480 eV). A barrier joins r²SCAN's Fermi level to the bulk's HSE06 band edges through the electrostatic potential in that middle, with spin–orbit coupling in the valence edge. It is the named face's, and the interface energy is the mean of that face's and the opposite one's. The interface energy is against the bulk semiconductor and the strained contact, whose strain energy is the learned potential's, at the chemical potentials given, which are in the middle of any range that is left free, and against the pure element for any added atoms. That with no reservoir has each cell at the potentials that favour it least, of those that the two crystals allow. A relaxation has settled once its forces are under 0.12 eV/Å and the next step promises under 0.03 eV, or once they are under 0.35 eV/Å and two steps have gained under 0.03 eV.", "check_against_measurements": {"summary": "This method failed its comparison with measurements on such contacts. Against published electron barriers of 28 contacts on ZnO and β-Ga₂O₃, it was 0.57 eV off (root mean square), and 0.28 eV too low on average. The difference between two contacts was 0.75 eV off, which is worse than the 0.25 eV of predicting none, as it makes barriers vary with the metal far more than measured ones do. Compounds and interface energies are unchecked. That comparison came before the search was made to favour stoichiometric faces, and a rerun of most of its cases was still worse than predicting none. The calculated gaps of ZnO and β-Ga₂O₃ are only 2.50 and 4.19 eV, against a measured 3.35 (as quoted in Allen's thesis, University of Canterbury, 2008) and 4.88 (as quoted by Mock et al., Physical Review B 96, 245205, 2017), so hole barriers are probably too low. So these values are this method's, and aren't known to be a real contact's.", "properties": {}}, "notes": ["on this polar face the barrier is rough, as the potential's slope in the semiconductor's middle is followed in a straight line to the face", "every interface is clean and at 0 K; the search lets the outer 3 to 4 Å of each crystal mix, which for a reactive metal can take up most or all of the contact, as that may be only 11 Å thick", "the search is short and can miss the lowest arrangement, and the barriers have no image lowering or band bending", "the k-mesh is shifted to leave out the zone's centre, so states at a band's very edge aren't sampled; a negative barrier means that the Fermi level lies in the band, and its size is rough", "VASP supplied the band edges' small steps from the k-mesh to the true extrema, and the spin–orbit shift", "in choosing the cells, any more or less O than a stoichiometric face has was priced at whichever end of the semiconductor's range of chemical potentials favours it least", "the search could add or remove outer atoms, so the element that meets the contact needn't be the one that usually ends this face"], "caution": "Some of these results are doubtful; see the notes after them.", "electron_barrier_eV": 0.51, "hole_barrier_eV": 1.99, "hse06_band_gap_eV": 2.5, "interface_energy_J_per_m2": 1.18, "interface_energy_with_no_reservoir_J_per_m2": 1.26, "values_are": "means over the cells", "cells_without_a_result": 0, "barrier_standard_error_eV": 0.23, "barrier_standard_error_is": "from these cells' scatter", "chemical_potentials_against_the_elements_eV": {"Zn": -1.64, "O": -1.64, "Ni": -0.07, "Sb": -0.2}, "cells": [{"contact_face": "(100)", "contact_strains_percent": [6.4, -3.6], "area_angstrom2": 72.7, "formula": "Ni59O72Sb21Zn72", "electron_barrier_eV": 0.11, "hole_barrier_eV": 2.39, "interface_energy_J_per_m2": 1.26, "rough_electron_barrier_at_the_opposite_face_eV": 0.47, "k_mesh": [6, 2, 1], "largest_force_eV_per_angstrom": 0.083, "relaxation_settled": true, "thickest_mixed_layer_angstrom": 0.0, "contact_atoms": 80, "contact_atoms_over_3.6_angstrom_from_the_semiconductors": 60, "structure_from_the_learned_potential": {"lattice_angstrom": [[4.858, 2.805, 0.0], [-6.478, 11.219, 0.0], [2.713, 0.194, 38.424]], "species": ["Ni", "Ni", "Ni", "Ni", "Ni", "Ni", "Sb", "Sb", "Ni", "Sb", "Ni", "Ni", "Ni", "Ni", "Ni", "Ni", "Sb", "Sb", "Sb", "Ni", "Ni", "Ni", "Ni", "Ni", "Zn", "Zn", "Zn", "Zn", "Zn", "Zn", "Zn", "Zn", "O", "O", "O", "O", "O", "O", "O", "O", "Zn", "Zn", "Zn", "Zn", "Zn", "Zn", "Zn", "Zn", "O", "O", "O", "O", "O", "O", "O", "O", "Zn", "Zn", "Zn", "Zn", "Zn", "Zn", "Zn", "Zn", "O", "O", "O", "O", "O", "O", "O", "O", "Zn", "Zn", "Zn", "Zn", "Zn", "Zn", "Zn", "Zn", "O", "O", "O", "O", "O", "O", "O", "O", "Zn", "Zn", "Zn", "Zn", "Zn", "Zn", "Zn", "Zn", "O", "O", "O", "O", "O", "O", "O", "O", "Zn", "Zn", "Zn", "Zn", "Zn", "Zn", "Zn", "Zn", "O", "O", "O", "O", "O", "O", "O", "O", "Zn", "Zn", "Zn", "Zn", "Zn", "Zn", "Zn", "Zn", "O", "O", "O", "O", "O", "O", "O", "O", "Zn", "Zn", "Zn", "Zn", "Zn", "Zn", "Zn", "Zn", "O", "O", "O", "O", "O", "O", "O", "O", "Zn", "Zn", "Zn", "Zn", "Zn", "Zn", "Zn", "Zn", "O", "O", "O", "O", "O", "O", "O", "O", "Ni", "Ni", "Ni", "Ni", "Ni", "Sb", "Sb", "Sb", "Sb", "Ni", "Ni", "Sb", "Sb", "Ni", "Ni", "Ni", "Ni", "Ni", "Ni", "Ni", "Ni", "Ni", "Ni", "Ni", "Ni", "Ni", "Ni", "Ni", "Ni", "Sb", "Sb", "Sb", "Sb", "Sb", "Sb", "Ni", "Ni", "Ni", "Ni", "Ni", "Ni", "Ni", "Ni", "Ni", "Ni", "Ni", "Ni", "Ni", "Ni", "Ni", "Ni", "Ni", "Ni", "Sb", "Sb", "Sb"], "cartesian_positions_angstrom": [[-1.944, 6.263, -15.339], [2.668, 3.94, -15.324], [0.206, 2.516, -15.327], [0.506, 7.674, -15.333], [-1.652, 11.412, -15.328], [-4.096, 9.999, -15.316], [-1.772, 8.801, -15.315], [-3.928, 12.529, -15.274], [-4.208, 7.395, -15.284], [0.38, 5.051, -15.252], [-2.046, 3.653, -15.246], [-6.364, 11.131, -15.251], [1.687, 2.784, -13.298], [-0.453, 6.531, -13.24], [-2.689, 7.712, -13.224], [-2.596, 10.258, -13.21], [-2.88, 5.116, -13.22], [-0.737, 1.395, -13.202], [-5.058, 8.871, -13.219], [-0.385, 9.036, -13.194], [-2.552, 12.787, -13.1], [1.771, 5.279, -13.086], [-4.841, 11.441, -13.11], [-0.517, 3.977, -13.076], [-1.625, 8.431, -11.015], [-3.26, 11.272, -10.973], [0.034, 5.574, -10.964], [1.621, 2.822, -10.828], [-1.612, 14.002, -10.726], [3.218, 5.632, -10.732], [-3.24, 5.65, -10.492], [-4.836, 8.415, -10.446], [-1.572, 6.574, -10.158], [-3.203, 9.398, -10.144], [-0.009, 3.744, -10.124], [-4.865, 12.162, -10.131], [-0.055, 9.326, -10.07], [-1.653, 12.152, -10.093], [3.239, 3.747, -10.104], [1.6, 6.54, -10.098], [-1.579, 6.568, -8.164], [-3.202, 9.384, -8.152], [1.625, 0.944, -8.145], [0.003, 3.749, -8.137], [3.234, 3.744, -8.118], [1.615, 6.522, -8.101], [-1.652, 12.173, -8.093], [-0.023, 9.336, -8.058], [-4.849, 8.434, -7.552], [-3.219, 5.618, -7.55], [-1.611, 2.809, -7.511], [0.004, 0.017, -7.512], [1.617, 2.81, -7.517], [-0.004, 5.609, -7.499], [-3.25, 11.229, -7.494], [-1.634, 8.411, -7.489], [0.003, 11.228, -5.547], [-3.243, 11.224, -5.513], [1.627, 8.417, -5.545], [-1.624, 8.414, -5.506], [3.241, 5.612, -5.524], [-0.002, 5.61, -5.518], [0.001, 0.008, -5.524], [1.618, 2.808, -5.531], [-1.614, 12.157, -4.916], [1.618, 0.941, -4.907], [0.006, 9.357, -4.924], [-3.243, 9.352, -4.909], [1.62, 6.552, -4.916], [-1.621, 6.545, -4.908], [3.238, 3.743, -4.911], [0.001, 3.742, -4.908], [-1.619, 12.154, -2.929], [1.619, 0.935, -2.929], [0.0, 9.35, -2.929], [-3.239, 9.35, -2.929], [1.619, 6.545, -2.929], [-1.619, 6.545, -2.929], [3.239, 3.74, -2.929], [0.0, 3.74, -2.929], [0.0, 11.219, -2.296], [-3.239, 11.219, -2.296], [1.619, 8.415, -2.296], [-1.619, 8.415, -2.296], [3.239, 5.61, -2.296], [0.0, 5.61, -2.296], [0.0, 0.0, -2.296], [1.619, 2.805, -2.296], [0.0, 11.219, -0.316], [-3.239, 11.219, -0.316], [1.619, 8.415, -0.316], [-1.619, 8.415, -0.316], [3.239, 5.61, -0.316], [0.0, 5.61, -0.316], [0.0, 0.0, -0.316], [1.619, 2.805, -0.316], [-1.619, 12.154, 0.316], [1.619, 0.935, 0.316], [0.0, 9.35, 0.316], [-3.239, 9.35, 0.316], [1.619, 6.545, 0.316], [-1.619, 6.545, 0.316], [3.239, 3.74, 0.316], [0.0, 3.74, 0.316], [-1.619, 12.154, 2.296], [1.619, 0.935, 2.296], [0.0, 9.35, 2.296], [-3.239, 9.35, 2.296], [1.619, 6.545, 2.296], [-1.619, 6.545, 2.296], [3.239, 3.74, 2.296], [0.0, 3.74, 2.296], [0.0, 11.219, 2.929], [-3.239, 11.219, 2.929], [1.619, 8.415, 2.929], [-1.619, 8.415, 2.929], [3.239, 5.61, 2.929], [0.0, 5.61, 2.929], [0.0, 0.0, 2.929], [1.619, 2.805, 2.929], [-0.01, 11.227, 4.898], [-3.246, 11.226, 4.904], [1.613, 8.408, 4.892], [-1.622, 8.421, 4.898], [3.241, 5.593, 4.898], [0.007, 5.6, 4.898], [-0.004, -0.004, 4.902], [1.623, 2.792, 4.905], [-1.628, 12.157, 5.566], [1.61, 0.927, 5.572], [0.002, 9.358, 5.528], [-3.246, 9.354, 5.536], [1.628, 6.539, 5.532], [-1.619, 6.543, 5.503], [3.237, 3.729, 5.567], [0.001, 3.728, 5.536], [-1.626, 6.534, 7.456], [1.652, 6.542, 7.494], [0.022, 9.374, 7.49], [-0.008, 3.718, 7.497], [-1.632, 12.159, 7.534], [3.239, 3.72, 7.536], [-3.254, 9.348, 7.496], [-4.897, 12.127, 7.542], [0.007, 5.61, 8.08], [-1.608, 8.413, 8.074], [-3.233, 5.609, 8.13], [-3.255, 11.211, 8.17], [1.606, 2.789, 8.17], [-0.006, 11.232, 8.177], [3.247, 5.591, 8.181], [-1.643, 14.007, 8.254], [0.008, 5.676, 10.015], [-1.534, 8.367, 10.006], [-3.223, 5.611, 10.11], [-3.242, 11.164, 10.118], [1.57, 2.816, 10.118], [-4.857, 8.434, 10.157], [-1.598, 2.782, 10.164], [-1.698, 13.972, 10.248], [-3.173, 9.284, 10.733], [0.029, 9.359, 10.703], [1.642, 6.553, 10.7], [-0.022, 3.808, 10.746], [-4.894, 12.125, 10.766], [-1.615, 6.537, 10.707], [-1.636, 12.094, 10.835], [3.179, 3.741, 10.836], [1.819, 6.467, 12.601], [0.067, 9.59, 12.609], [-1.988, 6.338, 12.633], [-2.043, 11.51, 12.641], [2.458, 3.688, 12.635], [0.073, 4.686, 12.831], [-2.352, 8.952, 12.797], [-4.357, 12.441, 12.878], [1.223, 8.168, 14.439], [1.047, 3.059, 14.595], [-3.306, 10.568, 14.575], [-0.692, 11.984, 14.683], [3.566, 4.529, 14.7], [-1.374, 4.292, 14.788], [-1.007, 6.86, 14.789], [-3.382, 7.835, 14.715], [-2.955, 13.167, 14.827], [1.307, 5.642, 14.891], [-5.576, 11.711, 14.869], [-0.943, 9.467, 14.908], [-2.552, 6.357, 16.682], [-4.603, 10.262, 16.824], [-0.272, 2.741, 16.81], [0.014, 7.91, 16.806], [-2.175, 11.56, 16.753], [2.117, 4.137, 16.808], [0.161, 10.468, 16.906], [4.426, 2.929, 16.935], [2.3, 6.641, 16.948], [-2.356, 8.934, 16.869], [2.04, 1.562, 16.88], [-0.187, 5.282, 16.873], [1.462, 8.099, 18.92], [-0.713, 11.84, 18.914], [3.611, 4.361, 18.934], [-1.0, 6.693, 18.881], [-3.123, 10.436, 18.916], [1.196, 2.96, 18.939], [-3.253, 7.816, 18.977], [-5.402, 11.561, 18.965], [-1.074, 4.07, 18.976], [-0.814, 9.224, 18.931], [-2.966, 12.956, 18.977], [1.335, 5.486, 18.973], [-2.443, 6.444, 21.018], [-4.609, 10.17, 21.03], [-0.298, 2.695, 21.051], [-0.02, 7.833, 21.006], [-2.171, 11.589, 21.042], [2.149, 4.108, 21.049], [0.105, 10.411, 21.027], [4.437, 2.938, 21.047], [2.275, 6.678, 21.04], [-2.302, 9.018, 21.025], [2.007, 1.524, 21.035], [-0.152, 5.264, 21.029]]}, "structure_relaxed_in_r2scan": {"lattice_angstrom": [[4.858, 2.805, 0.0], [-6.478, 11.219, 0.0], [2.719, 0.178, 38.435]], "species": ["Ni", "Ni", "Ni", "Ni", "Ni", "Ni", "Sb", "Sb", "Ni", "Sb", "Ni", "Ni", "Ni", "Ni", "Ni", "Ni", "Sb", "Sb", "Sb", "Ni", "Ni", "Ni", "Ni", "Ni", "Zn", "Zn", "Zn", "Zn", "Zn", "Zn", "Zn", "Zn", "O", "O", "O", "O", "O", "O", "O", "O", "Zn", "Zn", "Zn", "Zn", "Zn", "Zn", "Zn", "Zn", "O", "O", "O", "O", "O", "O", "O", "O", "Zn", "Zn", "Zn", "Zn", "Zn", "Zn", "Zn", "Zn", "O", "O", "O", "O", "O", "O", "O", "O", "Zn", "Zn", "Zn", "Zn", "Zn", "Zn", "Zn", "Zn", "O", "O", "O", "O", "O", "O", "O", "O", "Zn", "Zn", "Zn", "Zn", "Zn", "Zn", "Zn", "Zn", "O", "O", "O", "O", "O", "O", "O", "O", "Zn", "Zn", "Zn", "Zn", "Zn", "Zn", "Zn", "Zn", "O", "O", "O", "O", "O", "O", "O", "O", "Zn", "Zn", "Zn", "Zn", "Zn", "Zn", "Zn", "Zn", "O", "O", "O", "O", "O", "O", "O", "O", "Zn", "Zn", "Zn", "Zn", "Zn", "Zn", "Zn", "Zn", "O", "O", "O", "O", "O", "O", "O", "O", "Zn", "Zn", "Zn", "Zn", "Zn", "Zn", "Zn", "Zn", "O", "O", "O", "O", "O", "O", "O", "O", "Ni", "Ni", "Ni", "Ni", "Ni", "Sb", "Sb", "Sb", "Sb", "Ni", "Ni", "Sb", "Sb", "Ni", "Ni", "Ni", "Ni", "Ni", "Ni", "Ni", "Ni", "Ni", "Ni", "Ni", "Ni", "Ni", "Ni", "Ni", "Ni", "Sb", "Sb", "Sb", "Sb", "Sb", "Sb", "Ni", "Ni", "Ni", "Ni", "Ni", "Ni", "Ni", "Ni", "Ni", "Ni", "Ni", "Ni", "Ni", "Ni", "Ni", "Ni", "Ni", "Ni", "Sb", "Sb", "Sb"], "cartesian_positions_angstrom": [[-1.952, 6.258, -15.355], [2.676, 3.94, -15.332], [0.189, 2.516, -15.335], [0.501, 7.686, -15.345], [-1.641, 11.427, -15.335], [-4.122, 9.994, -15.316], [-1.789, 8.811, -15.337], [-3.931, 12.524, -15.264], [-4.21, 7.398, -15.307], [0.384, 5.054, -15.211], [-2.058, 3.657, -15.247], [-6.371, 11.139, -15.264], [1.686, 2.76, -13.319], [-0.44, 6.494, -13.248], [-2.676, 7.708, -13.245], [-2.596, 10.254, -13.227], [-2.884, 5.105, -13.224], [-0.73, 1.381, -13.203], [-5.048, 8.829, -13.216], [-0.398, 9.009, -13.224], [-2.517, 12.809, -13.109], [1.806, 5.269, -13.052], [-4.876, 11.408, -13.118], [-0.538, 3.944, -13.065], [-1.623, 8.432, -11.042], [-3.262, 11.273, -10.997], [0.039, 5.559, -10.984], [1.616, 2.814, -10.848], [-1.618, 13.986, -10.776], [3.211, 5.624, -10.771], [-3.231, 5.634, -10.521], [-4.837, 8.416, -10.472], [-1.567, 6.573, -10.157], [-3.198, 9.396, -10.142], [-0.013, 3.728, -10.119], [-4.871, 12.151, -10.139], [-0.042, 9.325, -10.08], [-1.656, 12.144, -10.086], [3.236, 3.733, -10.111], [1.597, 6.528, -10.084], [-1.578, 6.565, -8.188], [-3.198, 9.381, -8.172], [1.621, 0.936, -8.173], [-0.002, 3.743, -8.156], [3.234, 3.739, -8.146], [1.614, 6.514, -8.116], [-1.656, 12.17, -8.111], [-0.023, 9.33, -8.09], [-4.85, 8.429, -7.548], [-3.219, 5.614, -7.541], [-1.614, 2.8, -7.498], [0.001, 0.012, -7.502], [1.616, 2.802, -7.512], [-0.008, 5.603, -7.488], [-3.254, 11.224, -7.485], [-1.632, 8.407, -7.48], [0.006, 11.227, -5.561], [-3.243, 11.223, -5.52], [1.63, 8.418, -5.557], [-1.622, 8.413, -5.514], [3.243, 5.609, -5.53], [-0.0, 5.608, -5.524], [0.002, 0.007, -5.534], [1.62, 2.806, -5.544], [-1.612, 12.155, -4.906], [1.618, 0.94, -4.895], [0.009, 9.356, -4.913], [-3.242, 9.351, -4.898], [1.622, 6.553, -4.905], [-1.62, 6.543, -4.896], [3.238, 3.739, -4.899], [0.004, 3.739, -4.897], [-1.619, 12.154, -2.929], [1.619, 0.935, -2.929], [0.0, 9.35, -2.929], [-3.239, 9.35, -2.929], [1.619, 6.545, -2.929], [-1.619, 6.545, -2.929], [3.239, 3.74, -2.929], [0.0, 3.74, -2.929], [0.0, 11.219, -2.296], [-3.239, 11.219, -2.296], [1.619, 8.415, -2.296], [-1.619, 8.415, -2.296], [3.239, 5.61, -2.296], [0.0, 5.61, -2.296], [0.0, 0.0, -2.296], [1.619, 2.805, -2.296], [0.0, 11.219, -0.316], [-3.239, 11.219, -0.316], [1.619, 8.415, -0.316], [-1.619, 8.415, -0.316], [3.239, 5.61, -0.316], [0.0, 5.61, -0.316], [0.0, 0.0, -0.316], [1.619, 2.805, -0.316], [-1.619, 12.154, 0.316], [1.619, 0.935, 0.316], [0.0, 9.35, 0.316], [-3.239, 9.35, 0.316], [1.619, 6.545, 0.316], [-1.619, 6.545, 0.316], [3.239, 3.74, 0.316], [0.0, 3.74, 0.316], [-1.619, 12.154, 2.296], [1.619, 0.935, 2.296], [0.0, 9.35, 2.296], [-3.239, 9.35, 2.296], [1.619, 6.545, 2.296], [-1.619, 6.545, 2.296], [3.239, 3.74, 2.296], [0.0, 3.74, 2.296], [0.0, 11.219, 2.929], [-3.239, 11.219, 2.929], [1.619, 8.415, 2.929], [-1.619, 8.415, 2.929], [3.239, 5.61, 2.929], [0.0, 5.61, 2.929], [0.0, 0.0, 2.929], [1.619, 2.805, 2.929], [-0.005, 11.232, 4.904], [-3.241, 11.23, 4.913], [1.618, 8.41, 4.896], [-1.618, 8.424, 4.904], [3.249, 5.594, 4.904], [0.012, 5.6, 4.904], [0.004, -0.001, 4.909], [1.629, 2.793, 4.913], [-1.622, 12.159, 5.558], [1.615, 0.928, 5.57], [0.007, 9.36, 5.516], [-3.242, 9.357, 5.528], [1.634, 6.54, 5.516], [-1.614, 6.544, 5.491], [3.244, 3.729, 5.557], [0.007, 3.728, 5.53], [-1.62, 6.535, 7.456], [1.66, 6.544, 7.492], [0.029, 9.377, 7.49], [0.003, 3.72, 7.507], [-1.624, 12.166, 7.543], [3.251, 3.719, 7.543], [-3.247, 9.354, 7.505], [-4.886, 12.131, 7.56], [0.015, 5.616, 8.054], [-1.6, 8.414, 8.049], [-3.227, 5.61, 8.11], [-3.241, 11.214, 8.162], [1.618, 2.793, 8.158], [0.0, 11.231, 8.159], [3.252, 5.592, 8.158], [-1.632, 14.01, 8.247], [0.023, 5.672, 10.004], [-1.532, 8.381, 9.992], [-3.212, 5.612, 10.107], [-3.221, 11.175, 10.127], [1.588, 2.828, 10.125], [-4.845, 8.436, 10.158], [-1.589, 2.789, 10.16], [-1.671, 13.987, 10.273], [-3.16, 9.287, 10.694], [0.035, 9.354, 10.678], [1.647, 6.555, 10.682], [-0.013, 3.816, 10.688], [-4.862, 12.142, 10.743], [-1.598, 6.546, 10.668], [-1.614, 12.108, 10.822], [3.202, 3.749, 10.819], [1.885, 6.45, 12.603], [0.068, 9.645, 12.6], [-1.995, 6.312, 12.594], [-2.021, 11.476, 12.644], [2.452, 3.695, 12.635], [0.084, 4.696, 12.841], [-2.342, 8.943, 12.801], [-4.332, 12.44, 12.894], [1.212, 8.164, 14.405], [1.043, 3.064, 14.609], [-3.309, 10.559, 14.577], [-0.717, 11.99, 14.715], [3.545, 4.524, 14.728], [-1.397, 4.286, 14.767], [-1.024, 6.856, 14.761], [-3.426, 7.833, 14.673], [-2.976, 13.183, 14.847], [1.291, 5.657, 14.895], [-5.599, 11.714, 14.849], [-0.942, 9.478, 14.899], [-2.577, 6.386, 16.65], [-4.633, 10.286, 16.822], [-0.296, 2.766, 16.806], [-0.012, 7.941, 16.776], [-2.204, 11.592, 16.764], [2.09, 4.154, 16.826], [0.136, 10.488, 16.899], [4.413, 2.96, 16.949], [2.277, 6.658, 16.947], [-2.388, 8.964, 16.837], [2.007, 1.581, 16.88], [-0.223, 5.302, 16.849], [1.459, 8.093, 18.89], [-0.718, 11.831, 18.909], [3.601, 4.364, 18.942], [-1.003, 6.682, 18.852], [-3.128, 10.41, 18.921], [1.193, 2.947, 18.952], [-3.235, 7.812, 18.963], [-5.392, 11.558, 18.984], [-1.048, 4.076, 18.978], [-0.832, 9.198, 18.925], [-2.98, 12.932, 18.972], [1.302, 5.468, 18.978], [-2.442, 6.415, 20.999], [-4.61, 10.148, 21.041], [-0.299, 2.667, 21.071], [-0.004, 7.799, 20.983], [-2.162, 11.566, 21.048], [2.157, 4.107, 21.068], [0.108, 10.384, 21.013], [4.436, 2.91, 21.035], [2.29, 6.651, 21.022], [-2.297, 8.994, 21.026], [2.016, 1.513, 21.043], [-0.153, 5.238, 21.046]]}}, {"contact_face": "(101)", "contact_strains_percent": [6.4, 5.0], "area_angstrom2": 36.3, "formula": "Ni23O36Sb10Zn36", "electron_barrier_eV": 0.52, "hole_barrier_eV": 1.98, "interface_energy_J_per_m2": 1.04, "rough_electron_barrier_at_the_opposite_face_eV": -0.5, "k_mesh": [6, 4, 1], "largest_force_eV_per_angstrom": 0.116, "relaxation_settled": true, "thickest_mixed_layer_angstrom": 0.0, "contact_atoms": 33, "contact_atoms_over_3.6_angstrom_from_the_semiconductors": 28, "structure_from_the_learned_potential": {"lattice_angstrom": [[4.858, 2.805, 0.0], [-3.239, 5.61, 0.0], [0.845, 0.857, 37.073]], "species": ["Sb", "Ni", "Ni", "Sb", "Ni", "Ni", "Ni", "Ni", "Sb", "Sb", "Zn", "Zn", "Zn", "O", "O", "Zn", "O", "O", "Zn", "Zn", "Zn", "Zn", "O", "O", "O", "O", "Zn", "Zn", "Zn", "Zn", "O", "O", "O", "O", "Zn", "Zn", "Zn", "Zn", "O", "O", "O", "O", "Zn", "Zn", "Zn", "Zn", "O", "O", "O", "O", "Zn", "Zn", "Zn", "Zn", "O", "O", "O", "O", "Zn", "Zn", "Zn", "Zn", "O", "O", "O", "O", "Zn", "Zn", "Zn", "Zn", "O", "O", "O", "O", "Zn", "Zn", "Zn", "Zn", "O", "O", "O", "O", "Ni", "Sb", "Sb", "Ni", "Ni", "Ni", "Ni", "Sb", "Ni", "Ni", "Sb", "Ni", "Ni", "Ni", "Ni", "Sb", "Ni", "Ni", "Sb", "Ni", "Ni", "Ni", "Ni"], "cartesian_positions_angstrom": [[-1.301, 3.928, -16.014], [0.902, 5.21, -16.014], [0.073, 1.037, -16.025], [2.724, 2.566, -16.022], [1.483, 7.251, -14.731], [-1.114, 6.129, -14.732], [2.945, 4.724, -14.646], [0.682, 3.042, -14.645], [0.069, 0.978, -13.308], [0.848, 5.235, -13.316], [0.004, 0.047, -10.814], [0.036, 5.604, -10.809], [1.596, 2.775, -10.568], [-1.561, 6.513, -10.111], [1.618, 6.622, -10.113], [3.197, 5.615, -10.565], [3.207, 3.74, -10.108], [-0.02, 3.725, -10.109], [-1.604, 6.525, -8.098], [1.607, 6.576, -8.099], [3.243, 3.741, -8.076], [-0.001, 3.75, -8.076], [3.227, 5.621, -7.535], [1.619, 2.796, -7.534], [0.005, 0.02, -7.508], [0.016, 5.612, -7.509], [-1.623, 2.809, -5.518], [0.005, 5.611, -5.5], [0.002, 0.007, -5.499], [1.619, 2.804, -5.517], [1.623, 6.552, -4.924], [1.625, 0.94, -4.924], [3.233, 3.745, -4.93], [0.001, 3.737, -4.93], [1.619, 6.545, -2.929], [1.619, 0.935, -2.929], [3.239, 3.74, -2.929], [0.0, 3.74, -2.929], [-1.619, 2.805, -2.296], [0.0, 5.61, -2.296], [0.0, 0.0, -2.296], [1.619, 2.805, -2.296], [-1.619, 2.805, -0.316], [0.0, 5.61, -0.316], [0.0, 0.0, -0.316], [1.619, 2.805, -0.316], [1.619, 6.545, 0.316], [1.619, 0.935, 0.316], [3.239, 3.74, 0.316], [0.0, 3.74, 0.316], [1.619, 6.545, 2.296], [1.619, 0.935, 2.296], [3.239, 3.74, 2.296], [0.0, 3.74, 2.296], [-1.619, 2.805, 2.929], [0.0, 5.61, 2.929], [0.0, 0.0, 2.929], [1.619, 2.805, 2.929], [-1.618, 2.803, 4.906], [-0.001, 5.604, 4.906], [0.002, -0.017, 4.899], [1.609, 2.804, 4.908], [1.618, 6.535, 5.55], [1.614, 0.929, 5.529], [3.244, 3.732, 5.519], [-0.006, 3.741, 5.552], [3.263, 3.72, 7.48], [1.611, 0.932, 7.497], [1.618, 6.51, 7.524], [-0.019, 3.748, 7.536], [1.631, 2.806, 8.092], [3.231, 5.573, 8.154], [-0.021, 5.627, 8.171], [-3.227, 5.582, 8.167], [1.628, 2.919, 10.046], [-3.225, 5.566, 10.122], [-0.1, 5.584, 10.15], [-1.526, 2.717, 10.135], [-0.002, 3.746, 10.627], [1.56, 1.031, 10.778], [1.636, 6.459, 10.754], [3.274, 3.665, 10.818], [3.567, 3.328, 12.74], [0.965, 1.739, 12.791], [1.618, 6.163, 12.844], [1.487, 3.904, 14.057], [-1.117, 2.786, 14.077], [-0.293, 6.956, 14.229], [-2.532, 5.289, 14.228], [-0.461, 4.745, 15.505], [1.736, 6.053, 15.589], [0.893, 1.922, 15.534], [3.546, 3.445, 15.486], [-0.269, 6.992, 16.881], [-2.544, 5.329, 16.894], [-1.068, 2.754, 16.937], [1.524, 3.899, 16.926], [0.931, 1.865, 18.3], [3.564, 3.388, 18.299], [-0.488, 4.804, 18.258], [1.723, 6.096, 18.285], [1.511, 3.919, 19.646], [-1.075, 2.776, 19.648], [0.714, -0.304, 19.654], [2.985, 1.356, 19.656]]}, "structure_relaxed_in_r2scan": {"lattice_angstrom": [[4.858, 2.805, 0.0], [-3.239, 5.61, 0.0], [0.779, 0.827, 36.96]], "species": ["Sb", "Ni", "Ni", "Sb", "Ni", "Ni", "Ni", "Ni", "Sb", "Sb", "Zn", "Zn", "Zn", "O", "O", "Zn", "O", "O", "Zn", "Zn", "Zn", "Zn", "O", "O", "O", "O", "Zn", "Zn", "Zn", "Zn", "O", "O", "O", "O", "Zn", "Zn", "Zn", "Zn", "O", "O", "O", "O", "Zn", "Zn", "Zn", "Zn", "O", "O", "O", "O", "Zn", "Zn", "Zn", "Zn", "O", "O", "O", "O", "Zn", "Zn", "Zn", "Zn", "O", "O", "O", "O", "Zn", "Zn", "Zn", "Zn", "O", "O", "O", "O", "Zn", "Zn", "Zn", "Zn", "O", "O", "O", "O", "Ni", "Sb", "Sb", "Ni", "Ni", "Ni", "Ni", "Sb", "Ni", "Ni", "Sb", "Ni", "Ni", "Ni", "Ni", "Sb", "Ni", "Ni", "Sb", "Ni", "Ni", "Ni", "Ni"], "cartesian_positions_angstrom": [[-1.209, 3.935, -15.935], [0.988, 5.222, -15.927], [0.126, 1.106, -15.93], [2.787, 2.63, -15.95], [1.548, 7.305, -14.667], [-1.041, 6.153, -14.673], [3.029, 4.761, -14.502], [0.774, 3.092, -14.5], [0.165, 1.016, -13.226], [0.926, 5.301, -13.24], [-0.023, 0.014, -10.799], [0.001, 5.585, -10.797], [1.531, 2.743, -10.729], [-1.587, 6.506, -10.108], [1.606, 6.592, -10.112], [3.147, 5.564, -10.732], [3.143, 3.698, -10.158], [-0.081, 3.682, -10.157], [-1.623, 6.524, -8.122], [1.6, 6.553, -8.125], [3.21, 3.725, -8.145], [-0.027, 3.724, -8.145], [3.214, 5.595, -7.529], [1.594, 2.792, -7.528], [-0.024, 0.008, -7.518], [-0.004, 5.587, -7.518], [-1.628, 2.8, -5.534], [-0.003, 5.602, -5.526], [-0.009, 0.002, -5.526], [1.61, 2.801, -5.534], [1.614, 6.544, -4.919], [1.616, 0.931, -4.92], [3.227, 3.737, -4.918], [-0.009, 3.732, -4.918], [1.619, 6.545, -2.929], [1.619, 0.935, -2.929], [3.239, 3.74, -2.929], [0.0, 3.74, -2.929], [-1.619, 2.805, -2.296], [0.0, 5.61, -2.296], [0.0, 0.0, -2.296], [1.619, 2.805, -2.296], [-1.619, 2.805, -0.316], [0.0, 5.61, -0.316], [0.0, 0.0, -0.316], [1.619, 2.805, -0.316], [1.619, 6.545, 0.316], [1.619, 0.935, 0.316], [3.239, 3.74, 0.316], [0.0, 3.74, 0.316], [1.619, 6.545, 2.296], [1.619, 0.935, 2.296], [3.239, 3.74, 2.296], [0.0, 3.74, 2.296], [-1.619, 2.805, 2.929], [0.0, 5.61, 2.929], [0.0, 0.0, 2.929], [1.619, 2.805, 2.929], [-1.614, 2.804, 4.915], [0.0, 5.604, 4.912], [0.004, -0.017, 4.904], [1.609, 2.808, 4.918], [1.62, 6.535, 5.544], [1.616, 0.93, 5.524], [3.248, 3.732, 5.513], [-0.005, 3.744, 5.557], [3.269, 3.718, 7.484], [1.613, 0.932, 7.499], [1.616, 6.51, 7.527], [-0.019, 3.756, 7.555], [1.634, 2.807, 8.078], [3.23, 5.57, 8.139], [-0.021, 5.636, 8.177], [-3.222, 5.58, 8.164], [1.629, 2.911, 10.04], [-3.211, 5.559, 10.127], [-0.097, 5.593, 10.175], [-1.528, 2.712, 10.13], [-0.001, 3.743, 10.593], [1.558, 1.036, 10.787], [1.648, 6.458, 10.769], [3.281, 3.656, 10.787], [3.539, 3.385, 12.736], [0.963, 1.727, 12.828], [1.641, 6.156, 12.867], [1.443, 3.921, 14.043], [-1.111, 2.813, 14.098], [-0.282, 6.933, 14.236], [-2.526, 5.278, 14.252], [-0.451, 4.746, 15.525], [1.728, 6.035, 15.611], [0.872, 1.926, 15.537], [3.538, 3.458, 15.442], [-0.291, 7.039, 16.859], [-2.537, 5.312, 16.875], [-1.09, 2.76, 16.94], [1.557, 3.864, 16.925], [0.916, 1.844, 18.292], [3.592, 3.388, 18.267], [-0.468, 4.823, 18.225], [1.691, 6.109, 18.274], [1.532, 3.903, 19.582], [-1.08, 2.803, 19.579], [0.747, -0.319, 19.634], [2.971, 1.39, 19.638]]}}, {"contact_face": "(001)", "contact_strains_percent": [6.4, 1.7], "area_angstrom2": 72.7, "formula": "Ni56O72Sb24Zn72", "electron_barrier_eV": 0.91, "hole_barrier_eV": 1.59, "interface_energy_J_per_m2": 1.24, "rough_electron_barrier_at_the_opposite_face_eV": -0.53, "k_mesh": [6, 2, 1], "largest_force_eV_per_angstrom": 0.057, "relaxation_settled": true, "thickest_mixed_layer_angstrom": 0.0, "contact_atoms": 80, "contact_atoms_over_3.6_angstrom_from_the_semiconductors": 67, "structure_from_the_learned_potential": {"lattice_angstrom": [[4.858, 2.805, 0.0], [-6.478, 11.219, 0.0], [0.614, -3.422, 39.858]], "species": ["Ni", "Ni", "Ni", "Ni", "Ni", "Ni", "Ni", "Ni", "Sb", "Sb", "Sb", "Ni", "Sb", "Sb", "Sb", "Zn", "Zn", "Zn", "O", "Zn", "O", "Zn", "O", "Zn", "O", "O", "O", "Zn", "Zn", "O", "O", "Zn", "Zn", "Zn", "Zn", "Zn", "Zn", "Zn", "O", "O", "O", "O", "O", "O", "O", "O", "Zn", "Zn", "Zn", "Zn", "Zn", "Zn", "Zn", "Zn", "Zn", "O", "O", "O", "O", "O", "O", "O", "O", "Zn", "Zn", "Zn", "Zn", "Zn", "Zn", "Zn", "Zn", "O", "O", "O", "O", "O", "O", "O", "O", "Zn", "Zn", "Zn", "Zn", "Zn", "Zn", "Zn", "Zn", "O", "O", "O", "O", "O", "O", "O", "O", "Zn", "Zn", "Zn", "Zn", "Zn", "Zn", "Zn", "Zn", "O", "O", "O", "O", "O", "O", "O", "O", "Zn", "Zn", "Zn", "Zn", "Zn", "Zn", "Zn", "Zn", "O", "O", "O", "O", "O", "O", "O", "O", "Zn", "Zn", "Zn", "Zn", "Zn", "Zn", "Zn", "Zn", "O", "O", "O", "O", "O", "O", "O", "O", "Zn", "Zn", "Zn", "Zn", "Zn", "Zn", "Zn", "Zn", "O", "O", "O", "O", "O", "O", "O", "O", "Ni", "Ni", "Sb", "Sb", "Sb", "Sb", "Sb", "Ni", "Ni", "Sb", "Ni", "Ni", "Ni", "Ni", "Ni", "Ni", "Ni", "Ni", "Ni", "Ni", "Ni", "Ni", "Ni", "Sb", "Sb", "Sb", "Ni", "Ni", "Ni", "Ni", "Ni", "Ni", "Sb", "Sb", "Sb", "Ni", "Ni", "Ni", "Ni", "Ni", "Ni", "Ni", "Ni", "Ni", "Ni", "Ni", "Ni", "Sb", "Sb", "Sb", "Ni", "Ni", "Ni", "Ni", "Ni", "Ni", "Sb", "Sb", "Sb", "Ni", "Ni", "Ni", "Ni", "Ni", "Ni"], "cartesian_positions_angstrom": [[-2.889, 7.693, -15.09], [-0.201, 9.247, -15.077], [-0.729, 4.028, -14.978], [1.933, 5.557, -14.98], [-4.984, 11.401, -14.979], [-2.335, 12.943, -14.98], [-0.492, 6.656, -14.593], [-2.591, 10.29, -14.592], [-0.729, 1.462, -14.236], [-5.022, 8.895, -14.094], [-2.918, 5.25, -14.089], [1.633, 2.825, -13.989], [-1.554, 8.465, -13.186], [0.558, 4.899, -13.06], [-3.588, 12.075, -13.06], [0.011, 5.592, -10.617], [-3.258, 11.253, -10.618], [-1.588, 8.443, -10.61], [3.155, 3.7, -10.188], [-3.192, 5.632, -10.865], [-1.606, 6.539, -10.093], [1.574, 2.789, -11.098], [-3.245, 9.38, -10.093], [-4.824, 8.458, -10.866], [0.085, 9.408, -10.171], [1.63, 6.608, -10.099], [-1.568, 12.147, -10.1], [4.837, 2.815, -10.463], [3.228, 5.599, -10.459], [0.03, 3.668, -10.084], [-4.914, 12.232, -10.083], [-1.62, 6.55, -8.085], [-3.241, 9.356, -8.085], [1.609, 6.584, -8.07], [0.034, 9.375, -8.148], [-1.596, 12.135, -8.072], [-4.864, 12.19, -8.084], [0.023, 3.727, -8.084], [3.229, 5.6, -7.556], [4.84, 2.811, -7.556], [-4.842, 8.414, -7.5], [1.618, 2.81, -7.462], [-3.237, 5.634, -7.5], [-1.591, 8.438, -7.552], [0.004, 5.607, -7.527], [-3.244, 11.236, -7.527], [3.194, 3.72, -8.114], [0.006, 11.22, -5.499], [-3.239, 11.222, -5.515], [1.62, 8.424, -5.498], [-1.61, 8.423, -5.536], [3.236, 5.608, -5.533], [-0.001, 5.612, -5.514], [-0.005, 0.002, -5.534], [1.619, 2.807, -5.472], [-1.619, 12.162, -4.931], [1.614, 0.927, -4.925], [-0.0, 9.353, -4.918], [-3.229, 9.353, -4.928], [1.623, 6.546, -4.931], [-1.615, 6.557, -4.928], [3.246, 3.747, -4.924], [-0.012, 3.744, -4.925], [-1.619, 12.154, -2.929], [1.619, 0.935, -2.929], [0.0, 9.35, -2.929], [-3.239, 9.35, -2.929], [1.619, 6.545, -2.929], [-1.619, 6.545, -2.929], [3.239, 3.74, -2.929], [0.0, 3.74, -2.929], [0.0, 11.219, -2.296], [-3.239, 11.219, -2.296], [1.619, 8.415, -2.296], [-1.619, 8.415, -2.296], [3.239, 5.61, -2.296], [0.0, 5.61, -2.296], [0.0, 0.0, -2.296], [1.619, 2.805, -2.296], [0.0, 11.219, -0.316], [-3.239, 11.219, -0.316], [1.619, 8.415, -0.316], [-1.619, 8.415, -0.316], [3.239, 5.61, -0.316], [0.0, 5.61, -0.316], [0.0, 0.0, -0.316], [1.619, 2.805, -0.316], [-1.619, 12.154, 0.316], [1.619, 0.935, 0.316], [0.0, 9.35, 0.316], [-3.239, 9.35, 0.316], [1.619, 6.545, 0.316], [-1.619, 6.545, 0.316], [3.239, 3.74, 0.316], [0.0, 3.74, 0.316], [-1.619, 12.154, 2.296], [1.619, 0.935, 2.296], [0.0, 9.35, 2.296], [-3.239, 9.35, 2.296], [1.619, 6.545, 2.296], [-1.619, 6.545, 2.296], [3.239, 3.74, 2.296], [0.0, 3.74, 2.296], [0.0, 11.219, 2.929], [-3.239, 11.219, 2.929], [1.619, 8.415, 2.929], [-1.619, 8.415, 2.929], [3.239, 5.61, 2.929], [0.0, 5.61, 2.929], [0.0, 0.0, 2.929], [1.619, 2.805, 2.929], [-0.006, 11.224, 4.906], [-3.239, 11.216, 4.915], [1.615, 8.411, 4.908], [-1.629, 8.419, 4.905], [3.237, 5.602, 4.908], [-0.001, 5.605, 4.896], [0.004, -0.013, 4.906], [1.621, 2.789, 4.905], [-1.621, 12.15, 5.564], [1.616, 0.924, 5.553], [-0.006, 9.354, 5.527], [-3.247, 9.347, 5.553], [1.616, 6.539, 5.526], [-1.618, 6.546, 5.516], [3.242, 3.727, 5.528], [0.004, 3.736, 5.516], [0.019, 3.748, 7.485], [-1.596, 6.546, 7.484], [-1.629, 12.141, 7.546], [3.247, 3.714, 7.498], [-0.012, 9.358, 7.497], [-3.254, 9.34, 7.532], [-4.868, 12.134, 7.532], [1.598, 6.524, 7.502], [-3.233, 5.618, 8.067], [-1.604, 2.795, 8.07], [-3.244, 11.209, 8.161], [-1.616, 8.409, 8.133], [1.622, 2.801, 8.132], [-0.014, 11.204, 8.2], [-0.014, 5.594, 8.161], [-1.634, 14.009, 8.2], [-3.151, 5.555, 10.011], [-1.616, 2.892, 10.015], [1.619, 2.73, 10.103], [-1.676, 8.436, 10.103], [-3.344, 11.148, 10.15], [-4.772, 8.38, 10.177], [0.024, 0.073, 10.178], [0.025, 5.614, 10.171], [1.634, 6.545, 10.621], [-4.854, 12.154, 10.748], [-3.228, 9.338, 10.75], [0.047, 9.27, 10.754], [3.204, 3.803, 10.755], [-1.63, 6.553, 10.748], [0.01, 3.712, 10.748], [-1.623, 12.141, 10.797], [0.248, 3.424, 12.618], [-1.765, 6.9, 12.62], [0.319, 8.427, 12.723], [2.614, 4.448, 12.726], [-1.736, 12.067, 12.851], [1.233, 1.347, 14.109], [-3.057, 8.78, 14.111], [3.692, 2.682, 14.206], [-0.67, 10.242, 14.208], [-0.902, 5.073, 14.186], [1.499, 6.452, 14.167], [-5.25, 10.038, 14.763], [-1.009, 2.505, 14.724], [-3.064, 11.301, 14.786], [-3.18, 6.257, 14.726], [-0.838, 7.63, 14.843], [1.342, 3.845, 14.844], [-2.149, 4.348, 16.281], [-4.268, 8.123, 16.315], [0.059, 0.625, 16.313], [0.306, 5.769, 16.318], [-1.9, 9.497, 16.332], [2.432, 1.993, 16.331], [2.621, 4.584, 16.863], [0.441, 8.361, 16.865], [-1.722, 12.074, 16.844], [0.127, 3.162, 16.901], [-2.038, 6.914, 16.9], [-4.165, 10.665, 16.931], [1.516, 6.464, 18.48], [-0.65, 10.206, 18.503], [3.675, 2.715, 18.503], [-0.929, 5.05, 18.468], [-3.091, 8.811, 18.533], [1.246, 1.297, 18.532], [-1.029, 2.486, 19.054], [-3.199, 6.247, 19.055], [-5.386, 9.957, 19.081], [1.352, 3.863, 19.025], [-0.816, 7.618, 19.026], [-2.93, 11.374, 19.075], [-2.129, 4.356, 20.582], [-4.304, 8.093, 20.635], [0.021, 0.605, 20.635], [0.283, 5.75, 20.567], [-1.861, 9.507, 20.63], [2.463, 2.014, 20.629], [2.582, 4.578, 21.106], [0.419, 8.326, 21.107], [-1.731, 12.067, 21.21], [0.167, 3.182, 21.2], [-1.998, 6.932, 21.201], [-4.157, 10.665, 21.211], [1.497, 6.452, 22.678], [-0.668, 10.229, 22.776], [3.686, 2.689, 22.776], [-0.921, 5.054, 22.765], [-3.074, 8.787, 22.827], [1.236, 1.322, 22.828], [-1.147, 2.428, 23.329], [-3.309, 6.172, 23.33], [-5.366, 9.968, 23.447], [1.467, 3.934, 23.339], [-0.697, 7.682, 23.34], [-2.961, 11.357, 23.456]]}, "structure_relaxed_in_r2scan": {"lattice_angstrom": [[4.858, 2.805, 0.0], [-6.478, 11.219, 0.0], [0.566, -3.444, 39.864]], "species": ["Ni", "Ni", "Ni", "Ni", "Ni", "Ni", "Ni", "Ni", "Sb", "Sb", "Sb", "Ni", "Sb", "Sb", "Sb", "Zn", "Zn", "Zn", "O", "Zn", "O", "Zn", "O", "Zn", "O", "O", "O", "Zn", "Zn", "O", "O", "Zn", "Zn", "Zn", "Zn", "Zn", "Zn", "Zn", "O", "O", "O", "O", "O", "O", "O", "O", "Zn", "Zn", "Zn", "Zn", "Zn", "Zn", "Zn", "Zn", "Zn", "O", "O", "O", "O", "O", "O", "O", "O", "Zn", "Zn", "Zn", "Zn", "Zn", "Zn", "Zn", "Zn", "O", "O", "O", "O", "O", "O", "O", "O", "Zn", "Zn", "Zn", "Zn", "Zn", "Zn", "Zn", "Zn", "O", "O", "O", "O", "O", "O", "O", "O", "Zn", "Zn", "Zn", "Zn", "Zn", "Zn", "Zn", "Zn", "O", "O", "O", "O", "O", "O", "O", "O", "Zn", "Zn", "Zn", "Zn", "Zn", "Zn", "Zn", "Zn", "O", "O", "O", "O", "O", "O", "O", "O", "Zn", "Zn", "Zn", "Zn", "Zn", "Zn", "Zn", "Zn", "O", "O", "O", "O", "O", "O", "O", "O", "Zn", "Zn", "Zn", "Zn", "Zn", "Zn", "Zn", "Zn", "O", "O", "O", "O", "O", "O", "O", "O", "Ni", "Ni", "Sb", "Sb", "Sb", "Sb", "Sb", "Ni", "Ni", "Sb", "Ni", "Ni", "Ni", "Ni", "Ni", "Ni", "Ni", "Ni", "Ni", "Ni", "Ni", "Ni", "Ni", "Sb", "Sb", "Sb", "Ni", "Ni", "Ni", "Ni", "Ni", "Ni", "Sb", "Sb", "Sb", "Ni", "Ni", "Ni", "Ni", "Ni", "Ni", "Ni", "Ni", "Ni", "Ni", "Ni", "Ni", "Sb", "Sb", "Sb", "Ni", "Ni", "Ni", "Ni", "Ni", "Ni", "Sb", "Sb", "Sb", "Ni", "Ni", "Ni", "Ni", "Ni", "Ni"], "cartesian_positions_angstrom": [[-2.876, 7.697, -15.064], [-0.117, 9.29, -15.023], [-0.695, 4.057, -14.96], [1.977, 5.68, -14.953], [-4.938, 11.406, -14.959], [-2.197, 12.909, -14.952], [-0.459, 6.666, -14.578], [-2.561, 10.306, -14.578], [-0.777, 1.43, -14.473], [-4.942, 8.904, -13.947], [-2.864, 5.304, -13.946], [1.232, 2.59, -13.648], [-1.512, 8.484, -13.205], [0.635, 4.913, -13.054], [-3.532, 12.13, -13.053], [-0.014, 5.608, -10.675], [-3.253, 11.217, -10.675], [-1.596, 8.434, -10.637], [3.153, 3.696, -10.185], [-3.19, 5.62, -10.998], [-1.629, 6.531, -10.108], [1.535, 2.762, -11.111], [-3.261, 9.356, -10.108], [-4.83, 8.46, -10.998], [0.088, 9.406, -10.221], [1.612, 6.62, -10.102], [-1.564, 12.118, -10.102], [4.831, 2.786, -10.443], [3.205, 5.604, -10.443], [0.007, 3.679, -10.078], [-4.913, 12.199, -10.077], [-1.635, 6.542, -8.131], [-3.252, 9.343, -8.131], [1.59, 6.597, -8.108], [0.042, 9.378, -8.23], [-1.593, 12.109, -8.108], [-4.861, 12.182, -8.108], [0.019, 3.73, -8.108], [3.215, 5.597, -7.551], [4.832, 2.796, -7.551], [-4.842, 8.398, -7.487], [1.609, 2.803, -7.454], [-3.249, 5.638, -7.487], [-1.587, 8.438, -7.564], [-0.006, 5.608, -7.515], [-3.246, 11.221, -7.514], [3.183, 3.712, -8.14], [0.007, 11.213, -5.512], [-3.238, 11.215, -5.528], [1.616, 8.427, -5.512], [-1.607, 8.424, -5.571], [3.232, 5.609, -5.551], [-0.005, 5.616, -5.528], [-0.006, -0.002, -5.551], [1.616, 2.805, -5.482], [-1.619, 12.159, -4.917], [1.613, 0.923, -4.913], [-0.006, 9.348, -4.902], [-3.226, 9.347, -4.916], [1.622, 6.546, -4.917], [-1.617, 6.56, -4.916], [3.246, 3.746, -4.913], [-0.015, 3.743, -4.914], [-1.619, 12.154, -2.929], [1.619, 0.935, -2.929], [0.0, 9.35, -2.929], [-3.239, 9.35, -2.929], [1.619, 6.545, -2.929], [-1.619, 6.545, -2.929], [3.239, 3.74, -2.929], [0.0, 3.74, -2.929], [0.0, 11.219, -2.296], [-3.239, 11.219, -2.296], [1.619, 8.415, -2.296], [-1.619, 8.415, -2.296], [3.239, 5.61, -2.296], [0.0, 5.61, -2.296], [0.0, 0.0, -2.296], [1.619, 2.805, -2.296], [0.0, 11.219, -0.316], [-3.239, 11.219, -0.316], [1.619, 8.415, -0.316], [-1.619, 8.415, -0.316], [3.239, 5.61, -0.316], [0.0, 5.61, -0.316], [0.0, 0.0, -0.316], [1.619, 2.805, -0.316], [-1.619, 12.154, 0.316], [1.619, 0.935, 0.316], [0.0, 9.35, 0.316], [-3.239, 9.35, 0.316], [1.619, 6.545, 0.316], [-1.619, 6.545, 0.316], [3.239, 3.74, 0.316], [0.0, 3.74, 0.316], [-1.619, 12.154, 2.296], [1.619, 0.935, 2.296], [0.0, 9.35, 2.296], [-3.239, 9.35, 2.296], [1.619, 6.545, 2.296], [-1.619, 6.545, 2.296], [3.239, 3.74, 2.296], [0.0, 3.74, 2.296], [0.0, 11.219, 2.929], [-3.239, 11.219, 2.929], [1.619, 8.415, 2.929], [-1.619, 8.415, 2.929], [3.239, 5.61, 2.929], [0.0, 5.61, 2.929], [0.0, 0.0, 2.929], [1.619, 2.805, 2.929], [-0.003, 11.225, 4.915], [-3.239, 11.216, 4.927], [1.617, 8.412, 4.917], [-1.628, 8.421, 4.915], [3.237, 5.605, 4.917], [0.003, 5.609, 4.905], [0.006, -0.009, 4.915], [1.623, 2.79, 4.915], [-1.62, 12.152, 5.548], [1.616, 0.926, 5.546], [-0.004, 9.354, 5.516], [-3.246, 9.347, 5.546], [1.617, 6.541, 5.524], [-1.616, 6.546, 5.506], [3.243, 3.73, 5.517], [0.006, 3.738, 5.506], [0.016, 3.751, 7.488], [-1.597, 6.546, 7.488], [-1.628, 12.144, 7.544], [3.246, 3.719, 7.5], [-0.01, 9.359, 7.5], [-3.256, 9.339, 7.546], [-4.872, 12.137, 7.545], [1.6, 6.528, 7.517], [-3.233, 5.619, 8.061], [-1.604, 2.798, 8.062], [-3.243, 11.212, 8.135], [-1.613, 8.407, 8.113], [1.62, 2.806, 8.112], [-0.019, 11.203, 8.181], [-0.014, 5.596, 8.147], [-1.639, 14.008, 8.181], [-3.161, 5.562, 10.02], [-1.616, 2.886, 10.023], [1.62, 2.747, 10.096], [-1.663, 8.434, 10.097], [-3.342, 11.153, 10.142], [-4.789, 8.378, 10.178], [0.01, 0.066, 10.178], [0.024, 5.616, 10.176], [1.632, 6.546, 10.606], [-4.862, 12.158, 10.69], [-3.232, 9.334, 10.69], [0.042, 9.276, 10.739], [3.203, 3.802, 10.738], [-1.628, 6.554, 10.73], [0.01, 3.717, 10.731], [-1.63, 12.14, 10.793], [0.27, 3.442, 12.615], [-1.733, 6.908, 12.615], [0.304, 8.445, 12.752], [2.62, 4.432, 12.753], [-1.727, 12.078, 12.864], [1.243, 1.357, 14.041], [-3.048, 8.789, 14.042], [3.684, 2.669, 14.235], [-0.691, 10.248, 14.235], [-0.887, 5.084, 14.202], [1.483, 6.448, 14.222], [-5.225, 10.057, 14.747], [-0.984, 2.53, 14.714], [-3.069, 11.302, 14.783], [-3.147, 6.274, 14.715], [-0.865, 7.624, 14.869], [1.324, 3.829, 14.87], [-2.17, 4.34, 16.285], [-4.248, 8.137, 16.277], [0.08, 0.642, 16.276], [0.325, 5.781, 16.356], [-1.92, 9.504, 16.324], [2.426, 1.974, 16.324], [2.642, 4.576, 16.856], [0.441, 8.388, 16.857], [-1.709, 12.086, 16.81], [0.116, 3.157, 16.932], [-2.05, 6.911, 16.932], [-4.171, 10.664, 16.901], [1.529, 6.472, 18.517], [-0.634, 10.218, 18.478], [3.691, 2.726, 18.477], [-0.937, 5.049, 18.463], [-3.086, 8.796, 18.512], [1.234, 1.314, 18.512], [-1.051, 2.486, 19.091], [-3.212, 6.231, 19.091], [-5.374, 9.966, 19.053], [1.378, 3.893, 19.031], [-0.78, 7.63, 19.032], [-2.932, 11.376, 19.03], [-2.115, 4.368, 20.617], [-4.301, 8.097, 20.64], [0.021, 0.61, 20.64], [0.279, 5.75, 20.575], [-1.856, 9.516, 20.611], [2.473, 2.018, 20.611], [2.58, 4.572, 21.161], [0.41, 8.332, 21.162], [-1.724, 12.072, 21.185], [0.174, 3.201, 21.216], [-1.98, 6.933, 21.216], [-4.162, 10.666, 21.157], [1.49, 6.448, 22.695], [-0.676, 10.234, 22.785], [3.686, 2.679, 22.784], [-0.917, 5.058, 22.822], [-3.052, 8.762, 22.84], [1.224, 1.358, 22.839], [-1.158, 2.429, 23.357], [-3.315, 6.163, 23.357], [-5.316, 9.998, 23.387], [1.449, 3.96, 23.373], [-0.685, 7.655, 23.373], [-3.012, 11.328, 23.323]]}}], "notes_on_the_results": {"notes": ["at electron barriers under 0.37 eV the Fermi level is inside r²SCAN's own conduction band, whose electrons may hold the barrier up", "the search could add or remove atoms at the chemical potentials given, as if from a reservoir, and the interface energy includes what that gained; had the two crystals been their only source, with pure elements left over, the same cells would give 1.26 J/m², or less if those elements reacted in turn"]}, "run_times": ["structure search with the learned potential PET-MAD, 3 runs (105 to 224 atoms): 536 to 867 s each on 16 vCPUs (AMD EPYC, Intel Xeon).", "r²SCAN relaxation in our DFT code, 3 runs (105 to 224 atoms): 107 to 728 s each on 16 vCPUs (Intel Xeon).", "r²SCAN single point in our DFT code (224 atoms): 651 s on 60 vCPUs (AMD EPYC).", "r²SCAN single point in our DFT code (105 atoms): 250 s on 16 vCPUs (Intel Xeon).", "r²SCAN single point in our DFT code (224 atoms): 305 s on 60 vCPUs (Intel Xeon)."]}